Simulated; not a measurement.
{"formula": "Pd2InSe3", "space_group": "P-3m1", "property": "band gap", "method": {"name": "HSE06, without phonons or spin–orbit coupling, but for the values that name the coupling", "program": "dft", "known_error": "In our tests HSE06 closed several narrow gaps, of up to 0.3 eV, and an optical one of 0.75 eV. A zero can also be false where the real crystal has a lower symmetry."}, "notes": ["The calculation keeps the crystal's symmetry, so it could miss a gap that needs orbitals or charges to order, or atoms to pair."], "values": {"band_gap_eV": 0.0, "band_gap_with_spin_orbit_eV": 0.0}, "structure": {"cell": {"a": 7.504, "c": 5.211}, "sites": [["Pd", "1a", 0, 0, 0], ["Pd", "3e", 0.5, 0, 0], ["In", "2d", "1/3", "2/3", 0.3579], ["Se", "6i", 0.1723, 0.8277, 0.7534]], "relaxed_in": "r²SCAN", "starting_structure": "a calculated one, made by putting other elements into a structure from the Materials Project or the Crystallography Open Database and relaxing it with the learned potential PET-OMat"}, "ground_state": {"method": "r²SCAN", "program": "dft", "energy_above_hull_meV_per_atom": 54, "band_gap_eV": 0.0, "magnetic_order": "none"}, "notes_on_the_results": {"notes": ["When HSE06 is made self-consistent with spin–orbit coupling, there is still no gap."]}, "run_times": {"this_property": ["HSE06 single point with band energies (12 atoms, 80 k-points, bands at 11 k-points): 3.3 min on 16 vCPUs (AMD EPYC).", "HSE06 single point (12 atoms, 80 k-points): 72 s on 16 vCPUs (Intel Xeon 6975P-C).", "r²SCAN+SOC single point with band energies (12 atoms, 144 k-points, with a search for the band edges over many further k-points): 13 s on 16 vCPUs (AMD EPYC).", "HSE06+SOC single point with band energies (12 atoms, 80 k-points, bands at 2 k-points): 3.5 min on 32 vCPUs (AMD EPYC).", "Together these used 3.1 vCPU-hours."]}}